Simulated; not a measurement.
{"formula": "Ni5Rh2Pt2", "space_group": "C2/m", "property": "electric field gradients and quadrupole couplings", "method": {"name": "r²SCAN", "program": "our DFT code", "known_error": "These runs use our DFT code's usual PAW data, as the ground state did."}, "notes": ["The gradients are for atoms at rest. Vzz is the tensor's principal value of largest size. A coupling is the size of eQVzz/h, for the isotope's tabulated quadrupole moment Q (Stone, IAEA, INDC(NDS)-0833, 2021). A site's number counts its element's sites in the structure's order.", "Spin–orbit coupling is left out, which can move the gradients at and beside Pt. In our tests it moved some heavy elements' by next to nothing, and Bi's in Bi₂Se₃ by over half.", "We haven't compared a gradient at Pt with measurement, so the known error doesn't cover it.", "The gradients are those of the magnetic state, whose order, uneven filling of the orbitals or slight distortion can give a site a gradient or an asymmetry that the structure's symmetry forbids. Where it makes a site's atoms differ, the largest is given. An NQR line leaves out the hyperfine field of that order, which would split it.", "The remaining notes are on the crystal's structure and ground state.", "The magnetic orders were compared without spin–orbit coupling, which is strong on Rh, and can change which is lowest.", "r²SCAN can give a metal moments that are too large, or that the real one lacks, and can choose the wrong order."], "caution": "Some of these results are doubtful; see the notes after them.", "structure": {"cell": {"a": 10.956, "b": 3.731, "c": 5.815, "beta": 108.29}, "sites": [["Ni", "2a", 0, 0, 0], ["Ni", "4i", 0.222, 0, 0.3238], ["Ni", "4i", 0.3327, 0, 0.0035], ["Rh", "4i", 0.1201, 0, 0.6781], ["Pt", "4i", 0.4389, 0, 0.6745]], "relaxed_in": "r²SCAN", "starting_structure": "a calculated one from the Alexandria database"}, "values": {"sites": {"Ni1": {"Vzz_1e21_V_per_m2": -2.52, "asymmetry": 0.64, "isotope": "61Ni", "quadrupole_coupling_size_MHz": 9.87, "highest_NQR_line_MHz": 5.26}, "Ni2": {"Vzz_1e21_V_per_m2": -1.62, "asymmetry": 0.15, "isotope": "61Ni", "quadrupole_coupling_size_MHz": 6.33, "highest_NQR_line_MHz": 3.18}, "Ni3": {"Vzz_1e21_V_per_m2": -1.58, "asymmetry": 0.4, "isotope": "61Ni", "quadrupole_coupling_size_MHz": 6.2, "highest_NQR_line_MHz": 3.18}, "Rh": {"Vzz_1e21_V_per_m2": -1.49, "asymmetry": 0.42}, "Pt": {"Vzz_1e21_V_per_m2": -1.89, "asymmetry": 0.88, "Vzz_axis": "along b"}}}, "ground_state": {"method": "r²SCAN", "program": "our DFT code", "energy_above_hull_meV_per_atom": 29, "magnetic_order": "ferromagnetic"}, "notes_on_the_results": {"notes": ["By Löwdin's projections in our DFT code, Pt's d orbitals hold 9.02 electrons, and dxy + dx²−y² − (dxz + dyz)/2 − dz² is −0.01, with z along the axis of Vzz. These counts move charge from anions to cations, so they compare only between sites with like neighbours, and to about 0.03 electron. A positive imbalance makes Vzz more positive, but uneven p orbitals, which aren't counted, often outweigh it.", "The gradient at Pt is what is left of large parts that cancel.", "The gradient at Ni1, Ni2 and Ni3 is less sure than the known error says. In our repeats of gradients over 0.3 × 10²¹ V/m² that passed our other checks, our DFT code's and VASP's sizes differed by over a quarter at 17 of 48 sites of Ni, against 4% of the sites of most other elements.", "At Ni1, Ni2, Ni3 and Rh, a coarser mesh of k-points may change the gradient by up to a quarter, or by 0.04 × 10²¹ V/m² where it is small.", "Where the asymmetry is near 1, Vzz's sign and axis say little."]}, "run_times": {"this_property": ["Our DFT code, r²SCAN single point with electric field gradients (9 atoms, 3,920 k-points, spin-polarised): 8.9 min on 16 vCPUs (Intel Xeon).", "Our DFT code, r²SCAN single point with electric field gradients on a coarser k-mesh as a check (9 atoms, 1,620 k-points, spin-polarised): 2.9 min on 16 vCPUs (Intel Xeon).", "Our DFT code, r²SCAN single point (9 atoms, 784 k-points, spin-polarised): 77 s on 16 vCPUs (AMD EPYC).", "Together these used 3.5 vCPU-hours."]}}